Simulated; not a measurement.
{"formula": "Ag3TaTe4", "space_group": "P-43m", "property": "Seebeck coefficient against doping and temperature", "of": {"carriers": "electrons"}, "method": {"name": "Boltzmann equation at a constant relaxation time, on HSE06's bands with spin–orbit coupling, as our own script fitted them to its levels and r²SCAN's", "program": "The DFT code and BoltzTraP2 26.3.1", "known_error": "In our only tests with gaps over 1 eV in r²SCAN, on three oxides and TiCoSb, whose gaps reach 2.2 eV, it fell short of all 14 measured coefficients, typically by a third."}, "notes": ["BoltzTraP2 interpolated the bands from 247 k-points that symmetry leaves distinct, and misses further points near the edges by about 2 meV.", "Each mass is that of one parabolic band with as many electrons and the same conductivity or Seebeck coefficient.", "While one sign of carrier conducts, the coefficient depends on how the relaxation time changes with energy, and not on its length. The second set of values has scattering in proportion to the density of states, which in doped crystals missed measurements by more, nearly always falling short, and sometimes had the wrong sign.", "The highest power factor is sought among the dopings of 10¹⁷ to 10²¹ per cm³ that give the coefficient the carriers' own sign, and leave the Fermi level within 0.5 eV of the gap.", "Doping only moves the Fermi level in the static crystal's bands, which is crude at 10²¹ per cm³. Phonon drag and polarons are left out, and whether the crystal can be so doped or so heated isn't calculated.", "The remaining notes are on the crystal's structure and ground state.", "r²SCAN+rVV10 puts Cu's and Ag's filled d levels too high, so such a compound's gap is typically 0.6 to 1.1 eV too narrow, and can close.", "With spin–orbit coupling a gap in r²SCAN+rVV10 is usually too narrow, so it needn't be nearer the real one than the gap without."], "caution": "Some of these results are doubtful; see the notes after them.", "values": {"net_doping_per_cm3": [1e+18, 1e+19, 1e+20, 1e+21], "seebeck_coefficient_microvolt_per_K": {"300 K": [-626, -428, -234, -67], "600 K": [-697, -499, -301, -108], "900 K": [-735, -537, -339, -144]}, "seebeck_coefficient_with_scattering_by_density_of_states_microvolt_per_K": {"300 K": [-582, -384, -193, -40], "600 K": [-655, -457, -260, -70], "900 K": [-694, -496, -298, -101]}, "conductivity_over_relaxation_time_1e18_per_ohm_m_s": {"300 K": [0.019, 0.19, 2.0, 20], "600 K": [0.018, 0.18, 1.8, 16], "900 K": [0.015, 0.15, 1.4, 12]}, "undoped_seebeck_coefficient_microvolt_per_K": {"900 K": 517}, "undoped_seebeck_coefficient_with_scattering_by_density_of_states_microvolt_per_K": {"900 K": 868}, "undoped_conductivity_over_relaxation_time_1e18_per_ohm_m_s": {"900 K": 0.00021}, "undoped_carriers_of_each_sign_per_cm3": {"900 K": 3800000000000000.0}, "fermi_level_above_the_conduction_band_bottom_eV": {"300 K": [-0.12, -0.06, 0.0, 0.13], "600 K": [-0.3, -0.18, -0.06, 0.1], "900 K": [-0.51, -0.33, -0.15, 0.06]}, "conductivity_mass_in_electron_masses": {"300 K": [1.5, 1.5, 1.4, 1.4], "600 K": [1.5, 1.5, 1.6, 1.8], "900 K": [1.9, 1.9, 2.0, 2.3]}, "seebeck_mass_in_electron_masses": {"300 K": [2.8, 2.8, 2.8, 2.3], "600 K": [2.4, 2.4, 2.4, 2.0], "900 K": [2.2, 2.2, 2.1, 1.9]}, "highest_power_factor_over_relaxation_time_1e10_W_per_m_K2_s": {"300 K": 14, "600 K": 24, "900 K": 28}, "doping_at_that_power_factor_per_cm3": {"300 K": 4e+20, "600 K": 4e+20, "900 K": 6e+20}, "seebeck_coefficient_at_that_power_factor_microvolt_per_K": {"300 K": -138, "600 K": -178, "900 K": -188}, "gap_of_these_bands_eV": 1.75}, "structure": {"cell": {"a": 6.352}, "sites": [["Ag", "3c", 0, 0.5, 0.5], ["Ta", "1b", 0.5, 0.5, 0.5], ["Te", "4e", 0.2548, 0.2548, 0.2548]], "relaxed_in": "r²SCAN+rVV10", "starting_structure": "a calculated one, made by putting other elements into a structure from the Materials Project or the Crystallography Open Database and relaxing it with the learned potential PET-OMat"}, "ground_state": {"method": "r²SCAN+rVV10", "program": "dft", "energy_above_hull_meV_per_atom": 0, "magnetic_order": "none"}, "notes_on_the_results": {"notes": ["The bands are r²SCAN's, corrected by a fit to HSE06's own levels at 50 k-points. Near the edges the fit misses a point that is left out of it by about 8 meV, on average.", "The bands have a gap of 1.75 eV, against a gap of 1.33 eV in r²SCAN with spin–orbit coupling.", "Within 0.3 eV of their bottom, the conduction bands have minima at X (one valley), at X (2 valleys), at M (2 valleys, in one spin–orbit branch, 0.27 eV higher) and at a point near k = (0.5, 0.5, 0.13) (2 valleys, in one spin–orbit branch, 0.28 eV higher). Here k is in the reciprocal axes of the conventional cell. Valleys with a barrier of under 15 meV between them count as one. Where the coupling parts the spins, a valley that is named for a point may lie beside it.", "The undoped values hang on the gap, and the coefficient above all on the assumption that electrons and holes have the same relaxation time. At 900 K they hold only for a perfect crystal, since a real one's defects can outnumber so few carriers. At 900 K the coefficient can be tens of μV/K off, since the sums count no state over 18 kT from the Fermi level. At 300 and 600 K the gap is too wide for the sums to give them.", "The remaining notes are on the crystal's structure and ground state.", "The crystal's relaxation began in space group Cmm2 with 8 atoms in the primitive cell, and ended within 0.03 Å of the higher symmetry of space group P-43m."]}, "run_times": {"this_property": ["r²SCAN single point, 2 runs (8 atoms): 12 s (32 k-points) and 28 s (144 k-points) on 4 vCPUs (AMD EPYC).", "r²SCAN single point with band energies, 3 runs (8 atoms, 32 k-points): from 12 s (bands at 8 k-points) to 36 s (bands at 65 k-points) on 4 vCPUs (AMD EPYC), summing to 82 s.", "r²SCAN+SOC single point with band energies, 6 runs (8 atoms, 32 k-points): from 15 s (bands at 26 k-points) to 25 s (bands at 75 k-points) on 16 vCPUs (AMD EPYC), summing to 1.9 min.", "r²SCAN+SOC single point with band energies (8 atoms, 32 k-points, bands at 8 k-points): 52 s on 4 vCPUs (Intel Xeon).", "Gaussian-process model of a hybrid's correction to the bands, 4 runs: 2 to 3 s each on 4 vCPUs (Intel Xeon), summing to 9 s.", "HSE06+SOC single point with band energies, 4 runs (8 atoms, 3×3×3 k-mesh, light settings): from 1.7 min (bands at 9 k-points) to 5.2 min (bands at 12 k-points) on 16 vCPUs, summing to 11 min.", "BoltzTraP2, band interpolation and Boltzmann transport (8 atoms, 18 bands, 247 irreducible k-points): 4 s on 4 vCPUs (Intel Xeon).", "BoltzTraP2, band interpolation and search for valleys (8 atoms, 18 bands, 247 irreducible k-points): 2 s on 4 vCPUs (Intel Xeon).", "Together these used 3.6 vCPU-hours."]}}